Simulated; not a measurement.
{"formula": "W7Co6", "space_group": "R-3m", "property": "orbital make-up of the electronic states", "method": {"name": "r²SCAN, with Löwdin's projections of the states", "program": "our DFT code", "known_error": "In our tests on 61 crystals, our DFT code and VASP agreed within 0.05 eV on a centre and 1 point on a share nine times in ten, but another choice of orbitals often changes a share by 10 to 60% of itself, and typically moves a centre by 0.1 eV, or by 0.3 for an early metal's d and 0.7 for a metal's p."}, "notes": ["Our DFT code projects the states on free atoms' orbitals, made orthogonal by Löwdin's method, and our own script averages over energy, so counts and shares are approximate.", "A shell's centre is the mean energy of the middle 80% of its filled states, over all its element's atoms, and its marks are the means around their 10% and 90% points. Its count includes its share of the bonds, so a formally empty shell has one too.", "Energies are from the Fermi level, and states are counted down to −12 eV, or −17 for W 5d. A shell may have gaps between its marks, so its centre is a mean and needn't be a level. Weight in a distant band can pull a mark far out, and the centre too.", "Densities of states are of both spins, and are converged to about 5%, except beside narrow peaks and in dips. Those at the Fermi level are averaged over about 0.1 eV, so beside a steep edge they take in its tail.", "The rest of the states lies in shells that aren't named, such as most elements' outer s, or in no orbital, as between the atoms. Most metals' empty p shells aren't projected on, so their neighbours' counts and shares take in part of that weight.", "These states are calculated without spin–orbit coupling, which would split W 5d.", "The remaining notes are on the crystal's structure and ground state.", "r²SCAN puts the magnetic metals Cr, Fe and Co too low in energy beside many of their compounds, so one that has been made can seem unstable, most of all where that element is among its competing phases."], "values": {"filled_shells": {"W 5d": {"electrons_per_atom": 5.0, "centre_eV": -3.17, "lower_mark_eV": -5.5, "upper_mark_eV": -0.8}, "Co 3d": {"electrons_per_atom": 7.8, "centre_eV": -2.33, "lower_mark_eV": -4.4, "upper_mark_eV": -0.7}}, "states_at_the_fermi_level_per_eV_per_atom": 0.84, "mean_states_per_eV_per_atom_in_ranges_from_the_fermi_level": {"−1.5 to 0 eV": 1.19, "−0.3 to 0 eV": 0.74, "0 to 0.3 eV": 0.76, "0 to 1.5 eV": 0.93}, "shares_at_the_fermi_level_percent": {"Co 3d": 51, "W 5d": 43, "the rest": 6}, "states_at_the_fermi_level_per_eV_per_atom_of_its_element": {"W 5d": 0.67, "Co 3d": 0.93}}, "structure": {"cell": {"a": 4.769, "c": 25.74}, "sites": [["W", "3a", 0, 0, 0], ["W", "6c", 0, 0, 0.1646], ["W", "6c", 0, 0, 0.347], ["W", "6c", 0, 0, 0.4506], ["Co", "18h", 0.1633, 0.8367, 0.7452]], "relaxed_in": "r²SCAN", "starting_structure": "a calculated one from the Open Quantum Materials Database"}, "ground_state": {"method": "r²SCAN", "program": "our DFT code", "energy_above_hull_meV_per_atom": 91, "magnetic_order": "none"}, "notes_on_the_results": {"notes": ["Within 1.5 eV of the Fermi level the density of states, per eV and atom and averaged over about 0.1 eV, is highest (1.67) at −0.75 eV. Within 1.5 eV of the Fermi level it is lowest (0.66) at −0.20 eV."]}, "run_times": {"this_property": ["Our DFT code, r²SCAN single point with density of states (13 atoms, 9×9×9 k-mesh, 16×16×16 k-mesh for the density of states): 46 s on 16 vCPUs (AMD EPYC)."]}}